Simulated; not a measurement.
{"formula": "La2Ir2Pt2P3", "space_group": "I-4m2", "property": "relaxed structure and formation energy", "method": {"name": "r²SCAN", "program": "our DFT code", "known_error": "On compounds other than oxides and halides in our tests, it missed measured formation enthalpies by 0.06 eV per atom and volumes by 1.6% on average. Its competing phases and elements may have used one too. Put on one zero, their energies agreed within 0.13 meV per atom in nine of ten, but about one magnetic run in fifty ended in another state."}, "notes": ["A learned potential took the relaxation's first steps, and DFT finished it. No distortion of lower symmetry was looked for, except any that an order of spins or orbitals brings, so the crystal may be unstable against one.", "The values with spin–orbit coupling rest on a further run, with no atom moved. All the others leave it out. In our tests on six compounds, our DFT code and VASP differed by 0.01 eV per atom on average in the coupling's effect on the formation energy.", "The hull is built from a list of measured and predicted phases of these elements, in the same method. Most of those were relaxed by a learned potential and then loosely by DFT, which in a few left the potential's cell as it was.", "In our tests the cohesive energies of 22 transition metals missed by 0.4 eV per atom on average, and a compound carries its elements' errors in proportion.", "The states at the Fermi level are averaged over about 0.1 eV.", "A label such as P1 counts that element's sites, in the structure's order.", "The formation energy is relative to double hcp La, fcc Ir, fcc Pt and black P (measured enthalpies usually start from red P or else from white P, which lies higher).", "Our list of phases has no other structure of this formula, so none was compared."], "structure": {"cell": {"a": 4.11, "c": 19.513}, "sites": [["La", "4e", 0, 0, 0.1272], ["Ir", "4f", 0, 0.5, 0.501], ["Pt", "4e", 0, 0, 0.3073], ["P", "2c", 0, 0.5, 0.25], ["P", "4e", 0, 0, 0.4293]], "relaxed_in": "r²SCAN", "before_relaxation": {"source": "a calculated one, made by putting other elements into a structure from the Materials Project or the Crystallography Open Database and relaxing it with the learned potential PET-OMat", "space_group": "I-4m2", "cell": {"a": 4.128, "c": 19.573}, "sites": [["La", "4e", 0, 0, 0.1285], ["Ir", "4f", 0, 0.5, 0.5006], ["Pt", "4e", 0, 0, 0.3077], ["P", "2c", 0, 0.5, 0.25], ["P", "4e", 0, 0, 0.4292]]}}, "values": {"formation_energy_eV_per_atom": -1.257, "energy_above_hull_meV_per_atom": 0, "cohesive_energy_eV_per_atom": 6.1, "band_gap_eV": 0.0, "states_at_fermi_level_per_eV_per_atom": 0.43, "unenhanced_sommerfeld_coefficient_mJ_per_K2_per_mol_of_atoms": 1.02, "density_g_per_cm3": 11.54, "volume_Å3_per_atom": 18.31, "magnetic_order": "none", "formation_energy_with_spin_orbit_eV_per_atom": -1.231, "band_gap_with_spin_orbit_eV": 0.0, "states_at_fermi_level_with_spin_orbit_per_eV_per_atom": 0.42, "dimensions_of_bonding": 3, "is_polar": false, "nearest_neighbours_Å": {"Pt–P": 2.34, "Ir–P": 2.46, "La–P": 3.11}, "neighbours": {"La": "6 P (4 at 3.11 and 2 at 3.16 Å), 5 Pt (4 at 3.17 and 1 at 3.51 Å) and 4 Ir (2 at 3.21 and 2 at 3.24 Å) [LaP₆ trigonal prism]", "Ir": "4 P (2 at 2.46 and 2 at 2.49 Å), 4 Ir at 2.91 Å and 4 La (2 at 3.21 and 2 at 3.24 Å)", "Pt": "3 P (2 at 2.34 and 1 at 2.38 Å) and 5 La (4 at 3.17 and 1 at 3.51 Å) [PtP₃ trigonal plane]", "P1": "4 Pt at 2.34 Å and 4 La at 3.16 Å [distorted PPt₄La₄ triangular dodecahedron]", "P2": "1 Pt at 2.38 Å, 4 Ir (2 at 2.46 and 2 at 2.49 Å) and 4 La at 3.11 Å"}, "shortest_distances_of_other_pairs_Å": {"Pt–Pt": 3.67}, "lowest_mixture_of_other_formulas": [{"formula": "LaIr2P2", "space_group": "C2", "share_of_atoms": 0.556, "formation_energy_eV_per_atom": -1.153, "structure_is_from": "our own calculations"}, {"formula": "LaPt3P", "space_group": "P4/nmm", "share_of_atoms": 0.278, "formation_energy_eV_per_atom": -1.145, "structure_is_from": "our own calculations"}, {"formula": "LaPtP", "space_group": "P6_3/mmc", "share_of_atoms": 0.167, "formation_energy_eV_per_atom": -1.553, "structure_is_from": "the Materials Project"}], "energy_above_that_mixture_meV_per_atom": -40}, "notes_on_the_results": {"notes": ["Through its 6 P, La shares faces with 2 La, edges with 2 La, 4 Ir and 5 Pt, and corners with 8 La (La–P–La 125 to 138°), 8 Ir and 2 Pt. Through its 4 P, Ir shares edges with 4 La and 6 Ir, and corners with 8 La and 4 Pt. Through its 3 P, Pt shares edges with 5 La, and corners with 2 La, 4 Ir and 6 Pt (Pt–P–Pt 103 to 123°).", "The relaxed crystal is itself among the listed phases, one from our own calculations.", "No lower state came from starting with parallel or opposed spins."]}, "run_times": {"relaxation_and_ground_state": ["Our DFT code, r²SCAN single point, 9 runs: from 11 s (9 atoms, 200 k-points, light settings) to 67 s (18 atoms, 100 k-points, spin-polarised, light settings) on 4 vCPUs (AMD EPYC), summing to 4.1 min.", "Our DFT code, r²SCAN single point, 2 runs (18 atoms, 100 k-points, spin-polarised, light settings): 20 to 66 s each on 16 vCPUs.", "Our DFT code, r²SCAN relaxation (9 atoms, 243 k-points, 6 steps): 25 s on 4 vCPUs (AMD EPYC).", "Our DFT code, r²SCAN single point with band energies (9 atoms, 256 k-points, bands at 157 k-points): 14 s on 16 vCPUs (AMD EPYC).", "Our DFT code, r²SCAN single point with density of states (9 atoms, 147 k-points, 1,176-point k-mesh for the density of states): 27 s on 4 vCPUs (AMD EPYC).", "Our DFT code, r²SCAN+SOC single point with density of states (9 atoms, 147 k-points, 1,176-point k-mesh for the density of states): 33 s on 16 vCPUs (AMD EPYC).", "Together these used 55 vCPU-minutes."]}}